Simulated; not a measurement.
{"formula": "Ba4As2O", "space_group": "P2_1/m", "property": "spin–orbit splittings at the band edges", "method": {"name": "r²SCAN with spin–orbit coupling", "program": "dft", "known_error": "In our tests on 11 semiconductors with no atom heavier than tellurium, r²SCAN's split-off energies were typically 5% under the measured ones (in Carrier and Wei, arXiv:cond-mat/0403409), while its gaps are usually too narrow, and its spin splittings have had only one test against measurement (Sakano et al., arXiv:1205.3005)."}, "notes": ["The bands, and so the gap, were made self-consistent with spin–orbit coupling, with no atom moved.", "The crystal has an inversion, which with time reversal keeps every level twofold, so no band's spins are split.", "Coordinates of k are in the reciprocal axes of the conventional cell."], "caution": "The crystal's structure or ground state is in some doubt; see the notes after the results.", "values": {"r²SCAN_gap_without_the_coupling_eV": 0.95, "r²SCAN_gap_with_the_coupling_eV": 0.95, "valence_top_at": "near k = (0.36, 0, 0.02)", "conduction_bottom_at": "Γ", "valence_spin_splitting_meV": 0, "valence_spin_splitting_coefficient_α_eV_Å": 0, "conduction_spin_splitting_meV": 0, "conduction_spin_splitting_coefficient_α_eV_Å": 0}, "structure": {"cell": {"a": 7.337, "b": 7.244, "c": 9.531, "beta": 109.33}, "sites": [["Ba", "2e", 0.0663, 0.25, 0.3636], ["Ba", "2e", 0.0843, 0.25, 0.9248], ["Ba", "4f", 0.4991, 0.0017, 0.2566], ["As", "2e", 0.7176, 0.25, 0.051], ["As", "2e", 0.7704, 0.25, 0.5706], ["O", "2e", 0.2692, 0.25, 0.1978]], "relaxed_in": "r²SCAN+rVV10", "starting_structure": "a calculated one from the Alexandria database"}, "ground_state": {"method": "r²SCAN+rVV10", "program": "dft", "energy_above_hull_meV_per_atom": 69, "magnetic_order": "none"}, "notes_on_the_results": {"notes": ["Without the coupling, neither edge is a threefold level that lies clear of the other bands, so no split-off energy is given.", "The remaining notes are on the crystal's structure and ground state.", "The crystal lies 69 meV per atom above another structure of this formula, one built by analogy with a form of Ba₄Bi₂O, in space group I4mm.", "Another structure of this formula, one from the Materials Project in space group I4/mmm, lies 66 meV per atom below the crystal.", "At its size, the gap in r²SCAN+rVV10 is typically 20 to 40% too narrow, by our tests, and can be under half the real one."]}, "run_times": {"this_property": ["r²SCAN single point, 2 runs (14 atoms): 22 s (24 k-points) and 27 s (80 k-points) on 4 vCPUs (Intel Xeon).", "r²SCAN single point with band energies (14 atoms, 24 k-points, bands at 76 k-points): 8 s on 16 vCPUs (AMD EPYC).", "r²SCAN single point with band energies (14 atoms, 24 k-points, bands at 21 k-points): 38 s on 4 vCPUs (Intel Xeon).", "r²SCAN+SOC single point with band energies (14 atoms, 24 k-points, with a search for the band edges over many further k-points): 43 s on 16 vCPUs (Intel Xeon).", "Together these used 19 vCPU-minutes."]}}